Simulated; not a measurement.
{"material": "amorphous Hf₇₆Al₁₈La₆ oxynitride with 24% N", "nominal_atomic_percent": {"Al": 6.72, "Hf": 28.37, "La": 2.24, "N": 15.04, "O": 47.63}, "how_its_cells_were_made": "The learned potential PET-MAD-S 1.6 cooled 6 melts of about 100 atoms (starting temperature 4400 to 4500 K) at 96 to 99 K/ps, with its pressure corrected to DFT's, to 45% of their starting temperature, and then to 300 K in a few ps. VASP, in r²SCAN+rVV10 without spin, then relaxed each glass's atoms and volume at 0 K. Springs kept the hot anions from pairing. So fast a quench leaves more disorder than a real glass has, and the composition may really crystallise or unmix.", "cell": "Number 6 of 6. One cell's values scatter about the glass's.", "atoms_in_the_cell": {"Al": 7, "Hf": 29, "La": 2, "N": 15, "O": 49}, "structure": {"method": "A learned potential's quench, last relaxed in r²SCAN+rVV10 by our DFT code.", "cubic_cell_side_angstrom": 10.795, "positions_angstrom": {"Al": [[1.45, 2.77, 5.62], [1.15, 4.92, 7.71], [8.34, 4.45, 0.89], [5.42, 0.58, 1.79], [3.76, 0.42, 9.09], [2.0, 2.84, 10.03], [1.12, 10.6, 4.1]], "Hf": [[6.95, 2.39, 3.7], [5.59, 8.68, 0.08], [10.17, 2.38, 8.11], [8.4, 9.97, 5.32], [8.74, 7.79, 10.44], [4.05, 8.24, 3.04], [1.95, 10.41, 7.13], [1.27, 5.59, 4.18], [5.16, 2.9, 10.47], [1.46, 8.25, 9.76], [8.64, 10.23, 8.34], [1.04, 7.86, 2.14], [2.49, 10.75, 1.33], [8.08, 1.6, 0.57], [3.34, 6.87, 7.56], [0.33, 7.81, 6.33], [9.15, 6.67, 3.36], [4.88, 0.41, 5.24], [4.28, 3.56, 7.48], [8.95, 4.77, 6.04], [5.57, 9.2, 7.88], [8.68, 9.76, 2.24], [3.91, 5.98, 10.63], [7.17, 1.89, 6.86], [7.11, 4.72, 8.85], [0.14, 0.2, 10.29], [0.72, 5.26, 10.76], [6.15, 6.81, 5.83], [5.9, 5.64, 2.43]], "La": [[10.68, 2.73, 2.5], [3.56, 3.2, 2.72]], "N": [[4.58, 7.57, 9.26], [9.13, 1.12, 9.54], [0.6, 3.72, 9.1], [2.21, 5.91, 9.04], [2.29, 10.27, 9.83], [7.48, 8.92, 0.83], [6.9, 0.63, 5.14], [1.7, 8.38, 7.74], [3.98, 10.65, 7.23], [3.57, 2.31, 9.2], [4.9, 7.16, 1.33], [1.68, 3.64, 4.04], [8.23, 2.95, 2.18], [2.23, 9.36, 2.94], [4.93, 4.45, 1.05]], "O": [[4.65, 5.43, 6.7], [6.96, 8.67, 6.29], [6.17, 1.24, 0.28], [8.48, 3.53, 7.81], [9.99, 10.57, 4.0], [0.08, 7.47, 4.24], [2.35, 4.14, 0.49], [7.38, 3.45, 10.53], [5.06, 4.75, 9.27], [7.88, 5.77, 2.01], [6.11, 2.85, 8.38], [5.08, 2.38, 6.1], [2.33, 3.66, 6.9], [5.0, 1.39, 3.38], [10.04, 9.25, 9.53], [4.79, 9.53, 4.3], [6.79, 0.12, 7.86], [2.18, 7.09, 0.56], [0.83, 9.45, 0.79], [7.86, 6.13, 4.82], [8.99, 0.82, 6.81], [1.22, 1.67, 0.35], [2.62, 6.71, 3.23], [8.23, 8.58, 3.84], [1.56, 1.04, 2.81], [8.03, 5.87, 10.23], [1.25, 9.44, 5.49], [10.01, 4.99, 4.29], [10.39, 5.85, 7.1], [4.53, 9.84, 1.54], [9.74, 8.0, 1.75], [7.35, 5.75, 7.18], [10.02, 4.06, 0.6], [5.08, 10.22, 9.67], [7.41, 8.6, 9.04], [7.2, 0.46, 2.35], [0.66, 0.79, 8.22], [4.6, 8.02, 6.53], [10.62, 3.18, 6.27], [5.29, 6.79, 4.0], [7.85, 3.17, 5.31], [1.81, 1.04, 5.48], [0.36, 5.83, 2.16], [1.84, 6.19, 6.09], [9.56, 9.05, 6.8], [5.72, 3.98, 3.6], [3.91, 1.52, 1.07], [9.71, 0.49, 1.25], [10.63, 6.95, 10.18]]}}, "density": {"method": "The volume that VASP's r²SCAN+rVV10 gave after the learned potential's quench.", "known_error": "It was 4% from the measured density (root mean square) in 45 oxide glasses and dense films.", "g_per_cm3": 8.76}, "thermal_conductivity": {"method": "Calculated by the harmonic theory of Allen and Feldman, in r²SCAN+rVV10 without spin, by our plane-wave PAW DFT code. That relaxed the cell's atoms again at its volume, to 0.003 eV/Å, and found its force constants by perturbation theory, at 500 eV and Γ. They were interpolated to 4×4×4 wavevectors, with the long-ranged forces of the Born charges. A mode's diffusivity sums its couplings to the others by the heat flux, and we gave that sum's delta function a Gaussian's standard deviation of 1.2 meV, which is four spacings of the lower half of the modes. The modes have Bose–Einstein statistics, and the structure is frozen at every temperature. Anharmonicity, the long free paths of sound waves, any electrons' heat and a film's interfaces are left out.", "known_error": "It usually reads low, and it failed its check on films. For about 55 bulk oxide glasses at room temperature, it gave a median 0.8 of the measured value, and 0.65 to 1.1 for eight in ten. About a quarter of those were measured as diffusivities, which we multiplied by our own heat capacities. For 19 oxide and nitride films the median was 0.8 too, but that range was 0.5 to 1.6, and it predicted the changes between one laboratory's films no better than assuming none. In–Zn and In–Ga–Zn oxides read 0.45 to 0.75, and no oxide of Hf or Zr could be checked. Other temperatures are nearly unchecked, and the cold values can be much lower still, as Si₃N₄'s was at 100 K.", "at_300_k_w_per_m_k": 0.813, "along_x_y_and_z_at_300_k_w_per_m_k": [0.799, 0.806, 0.834], "by_temperature_w_per_m_k": {"100 K": 0.392, "150 K": 0.541, "200 K": 0.659, "250 K": 0.748, "300 K": 0.813, "400 K": 0.896, "500 K": 0.943, "600 K": 0.971}}, "dielectric_response": {"method": "Perturbation theory in r²SCAN+rVV10 by our DFT code, on a shifted 2×2×2 mesh, with the ions' part from the harmonic modes at Γ. One soft mode can dominate that part in a cell.", "known_error": "These weren't themselves checked against measurements. In 356 oxide cells both constants were a median 2% above those of a method in VASP, whose static constant erred by about 25% against measured oxides. That one was 1.6 to 1.8 times too high for five of nine films with much La or Zr, and only 0.4 to 0.6 of the four highest measured constants, those of Nb₂O₅, SrTa₂O₆, LaLuO₃ and a bismuth borate.", "electronic_dielectric_constant": 4.87, "static_dielectric_constant": 19.9, "mean_born_charges_e": {"Al": 2.97, "Hf": 4.83, "La": 4.2, "N": -3.04, "O": -2.53}}, "run_times": ["r²SCAN+rVV10 relaxation, perturbation theory with a field and Allen–Feldman sums in our DFT code (102 atoms): 907 s on 16 vCPUs (AMD EPYC)."]}